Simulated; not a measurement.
{"formula": "Na2Sc2UTe6", "space_group": "C2/m", "property": "magnetic ground state among collinear orders", "method": {"name": "r²SCAN+rVV10", "program": "dft", "known_error": "On compounds of Ce, Yb and the actinides in our tests, it told rightly whether a magnet has a net moment or is an antiferromagnet in 29 of 41, and gave moments to 30 of 43 that have no magnetic order. Its competing phases and elements may have used any of our builds. Put on one zero, their energies agreed within 0.13 meV per atom in nine of ten, but about one magnetic run in fifty ended in another state."}, "notes": ["The moments are spins alone, and a site's is that within a sphere whose radius is about 0.4 of its atom's shortest bond.", "A label such as Te1 counts that element's sites, in the structure's order.", "A partly filled 5f shell has several states in r²SCAN, and a calculation can end in one that is up to 0.1 eV per atom above the lowest, with another gap and another ranking of the magnetic orders.", "The moments on uranium are the spins alone, without the orbital moment, which opposes the spin and is usually as large or larger. The real moments on uranium, and their order, may be quite different, or they may vanish.", "Spin–orbit coupling, which is left out, splits the 5f bands of uranium, and may change the band gap markedly.", "With moments on an open 5f shell, the gap in r²SCAN+rVV10 was typically one to two thirds of HSE06's in our tests, both without spin–orbit coupling, which may narrow them."], "caution": "Some of these results are doubtful; see the notes after them.", "values": {"magnetic_order": "antiferromagnetic", "kind_of_order_is_decided_in_this_method": true, "net_moment_μB_per_formula_unit": 0.0, "site_moments_μB": {"U": [2.16, -2.16], "Te1": [0.04, -0.04]}, "list_of_orders": [{"order": "the ground state's order (spins opposed in all of the U–U pairs at 7.34 Å, none at 7.36 Å, all at 7.40 Å and none at 7.79 Å)", "energy_meV_per_magnetic_atom": -3.5}, {"order": "spins opposed in none of the U–U pairs at 7.34 Å, all at 7.36 Å, all at 7.40 Å and all at 7.79 Å", "energy_meV_per_magnetic_atom": -3.4}, {"order": "spins opposed in none of the U–U pairs at 7.34 Å, all at 7.36 Å, all at 7.40 Å and none at 7.79 Å", "energy_meV_per_magnetic_atom": -2.9}, {"order": "spins opposed in all of the U–U pairs at 7.34 Å, none at 7.36 Å, all at 7.40 Å and all at 7.79 Å", "energy_meV_per_magnetic_atom": -2.8}, {"order": "parallel spins", "energy_meV_per_magnetic_atom": 0}]}, "structure": {"cell": {"a": 7.336, "b": 12.816, "c": 7.793, "beta": 108.09}, "sites": [["Na", "4g", 0, 0.1612, 0], ["Sc", "4h", 0, 0.3318, 0.5], ["U", "2c", 0, 0, 0.5], ["Te", "4i", 0.2734, 0, 0.2725], ["Te", "8j", 0.248, 0.1715, 0.729]], "relaxed_in": "r²SCAN+rVV10", "starting_structure": "a calculated one from the Alexandria database"}, "ground_state": {"method": "r²SCAN+rVV10", "program": "dft", "energy_above_hull_meV_per_atom": null}, "notes_on_the_results": {"notes": ["By their coarse meshes of k-points, the list's energies can be several meV off.", "Spins are opposed in all of the U–U pairs at 7.34 Å and in half at 7.38 Å. The spins form alternating (110) layers, 6.1 Å apart. With its spins parallel, the net moment is 2.00 μB per formula unit, which counts the spin outside the spheres too.", "This is the lowest state found from nine collinear starts. The list's distances and energies, per U, are from rougher runs with fewer k-points, on the structure relaxed from parallel spins. With the full k-points, and relaxed only where that promised a gain, this state lies 2.8 meV per U below parallel spins. Relaxing this order promised next to no gain, so its structure is the one to which the parallel start relaxed. The list leaves out further states, from −1.7 up.", "An order of the f orbitals strains the crystal by up to 0.4%, which is averaged out in the structure that is given.", "The f electrons can settle in several states here, and a plain start needn't reach the lowest. So after a first relaxation and search of the magnetic orders, the DFT code searched for it, on coarse settings and with no symmetry imposed. The r²SCAN+rVV10 structure and order were then found again, starting from that search's orbitals, which may have less symmetry than the structure that is given. A lower state may still exist, as in a larger cell. The starts and orders that this record tells of are the second search's. Each search of the orbitals was also tried with a negligible U, of 10⁻⁶ eV, which can change where it ends. The crystal isn't compared with competing phases, since their orbitals weren't searched in that way. The ground state wasn't run with spin–orbit coupling, since such a run can't be started from chosen orbitals here."]}}